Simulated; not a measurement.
{"series": "Ions by the loss of Et from MEt4, in the gas", "what_changes": "the central atom, M", "about": "These values are gathered from the members' own records, and the series may have further members that aren't given here. A pair of members is compared in the methods that have both. The methods disagree on it if two put it in opposite orders, each by more than any stated margin, and it's otherwise too close to tell if one is within that margin. Signs are counted likewise. A percentage is null where the mean size is within the margin. Agreement between methods doesn't show that they're right.", "quantities": [{"quantity": "the threshold at 0 K of dissociative attachment, with the electron on what is lost, in eV", "methods_and_checks": ["A threshold is the least energy that an electron has to bring for the parts at rest, with no barrier or resonance calculated, and a negative one means that the step gives out energy. Single points in PySCF, in a triple-zeta basis with diffuse functions (quadruple zeta for CCSD(T)), on ωB97X-D3(BJ) structures, with a shared spin–orbit shift and, unless the value is vertical, zero-point energy. A member may never have been made. Each ion has the lowest form that any start reached. Other isomers weren't searched for, and may lie lower. Thresholds of attachment aren't checked against measurements."], "members": [{"member": "e⁻ + TiEt4 → TiEt3 + C2H5⁻", "note": "TiEt3 has 1 further Ti–H contact at a bonding distance (2.10 Å).", "ωB97M-V": 2.74, "PBE0-D3(BJ)": 2.85, "r²SCAN-D4": 2.92, "B2GP-PLYP-D3(BJ)": 3.03}, {"member": "e⁻ + ZrEt4 → ZrEt3 + C2H5⁻", "ωB97M-V": 3.24, "PBE0-D3(BJ)": 3.22, "r²SCAN-D4": 3.14, "B2GP-PLYP-D3(BJ)": 3.32}, {"member": "e⁻ + VEt4 → VEt3 + C2H5⁻", "note": "VEt3 has 2 further V–H contacts at a bonding distance (2.01, 2.02 Å).", "ωB97M-V": 2.15, "PBE0-D3(BJ)": 2.31, "r²SCAN-D4": 2.41, "B2GP-PLYP-D3(BJ)": 2.51}, {"member": "e⁻ + SiEt4 → SiEt3 + C2H5⁻", "ωB97M-V": 4.09, "PBE0-D3(BJ)": 3.97, "r²SCAN-D4": 3.84, "B2GP-PLYP-D3(BJ)": 4.02, "CCSD(T)": 4.01}, {"member": "e⁻ + GeEt4 → GeEt3 + C2H5⁻", "ωB97M-V": 3.52, "PBE0-D3(BJ)": 3.53, "r²SCAN-D4": 3.4, "B2GP-PLYP-D3(BJ)": 3.59, "CCSD(T)": 3.57}, {"member": "e⁻ + SnEt4 → SnEt3 + C2H5⁻", "ωB97M-V": 3.01, "PBE0-D3(BJ)": 3.03, "r²SCAN-D4": 2.87, "B2GP-PLYP-D3(BJ)": 3.07, "CCSD(T)": 3.04}], "agreement": {"margin": 0.05, "all methods": {"on_each_member's_sign": {"agree": 6, "disagree": 0}, "on_each_pair's_order": {"agree": 14, "disagree": 0, "too_close_to_tell": 1}}, "PBE0-D3(BJ) against ωB97M-V": {"on_each_member's_sign": {"agree": 6, "disagree": 0}, "on_each_pair's_order": {"agree": 15, "disagree": 0}, "mean_difference": 0.0267, "mean_absolute_difference_as_percent_of_the_mean_size": 2.3, "mean_absolute_difference_in_changes_between_members_as_percent_of_their_mean_size": 14.7}, "r²SCAN-D4 against ωB97M-V": {"on_each_member's_sign": {"agree": 6, "disagree": 0}, "on_each_pair's_order": {"agree": 14, "disagree": 0, "too_close_to_tell": 1}, "mean_difference": -0.0283, "mean_absolute_difference_as_percent_of_the_mean_size": 5.6, "mean_absolute_difference_in_changes_between_members_as_percent_of_their_mean_size": 28.8}, "B2GP-PLYP-D3(BJ) against ωB97M-V": {"on_each_member's_sign": {"agree": 6, "disagree": 0}, "on_each_pair's_order": {"agree": 14, "disagree": 0, "too_close_to_tell": 1}, "mean_difference": 0.132, "mean_absolute_difference_as_percent_of_the_mean_size": 5.0, "mean_absolute_difference_in_changes_between_members_as_percent_of_their_mean_size": 23.2}, "CCSD(T) against ωB97M-V": {"on_each_member's_sign": {"agree": 3, "disagree": 0}, "on_each_pair's_order": {"agree": 3, "disagree": 0}, "mean_difference": 0.0, "mean_absolute_difference_as_percent_of_the_mean_size": 1.5, "mean_absolute_difference_in_changes_between_members_as_percent_of_their_mean_size": 12.0}}}, {"quantity": "the threshold at 0 K of dissociative ionisation, in eV", "methods_and_checks": ["A threshold is the least energy that an electron has to bring for the parts at rest, with no barrier or resonance calculated, and a negative one means that the step gives out energy. Single points in PySCF, in a triple-zeta basis with diffuse functions (quadruple zeta for CCSD(T)), on ωB97X-D3(BJ) structures, with a shared spin–orbit shift and, unless the value is vertical, zero-point energy. A member may never have been made. Each ion has the lowest form that any start reached. Other isomers weren't searched for, and may lie lower. The check that follows covers only the members that are marked as within it. On 16 measured thresholds of dissociative ionisation (of halomethanes, three hydrides and three carbonyls), ωB97M-V is off by a mean of 0.25 eV (2.1%), which passes the limit of 3% that was set beforehand, as do its trends."], "members": [{"member": "e⁻ + TiEt4 → TiEt3⁺ (rearranged) + C2H5 + 2 e⁻", "note": "TiEt3⁺ has 2 new Ti–C contacts at a bonding distance (2.43 Å) and 2 new Ti–H contacts at a bonding distance (2.05 Å). So this value isn't comparable with an intact ion's.", "ωB97M-V": 8.0, "PBE0-D3(BJ)": 7.85, "r²SCAN-D4": 7.75, "B2GP-PLYP-D3(BJ)": 7.96}, {"member": "e⁻ + ZrEt4 → ZrEt3⁺ (rearranged) + C2H5 + 2 e⁻", "note": "ZrEt3⁺ has 3 new Zr–C contacts at a bonding distance (2.56 Å) and 3 new Zr–H contacts at a bonding distance (2.15 Å). So this value isn't comparable with an intact ion's.", "ωB97M-V": 7.87, "PBE0-D3(BJ)": 7.7, "r²SCAN-D4": 7.6, "B2GP-PLYP-D3(BJ)": 7.87}, {"member": "e⁻ + VEt4 → VEt3⁺ (rearranged) + C2H5 + 2 e⁻", "note": "VEt3⁺ has 1 new V–C contact at a bonding distance (2.33 Å) and 1 new V–H contact at a bonding distance (1.92 Å). So this value isn't comparable with an intact ion's. In the reference determinant of B2GP-PLYP-D3(BJ), VEt3⁺ is a mixture of spins (⟨S²⟩ is 0.96, against 0.75 for a pure doublet), which makes B2GP-PLYP-D3(BJ) less sure.", "ωB97M-V": 8.26, "PBE0-D3(BJ)": 8.14, "r²SCAN-D4": 8.02, "B2GP-PLYP-D3(BJ)": 8.28}, {"member": "e⁻ + SiEt4 → SiEt3⁺ + C2H5 + 2 e⁻", "ωB97M-V": 9.69, "PBE0-D3(BJ)": 9.59, "r²SCAN-D4": 9.47, "B2GP-PLYP-D3(BJ)": 9.64, "CCSD(T)": 9.83}, {"member": "e⁻ + GeEt4 → GeEt3⁺ + C2H5 + 2 e⁻", "ωB97M-V": 9.29, "PBE0-D3(BJ)": 9.17, "r²SCAN-D4": 9.08, "B2GP-PLYP-D3(BJ)": 9.28, "CCSD(T)": 9.46}, {"member": "e⁻ + SnEt4 → SnEt3⁺ + C2H5 + 2 e⁻", "ωB97M-V": 8.88, "PBE0-D3(BJ)": 8.72, "r²SCAN-D4": 8.61, "B2GP-PLYP-D3(BJ)": 8.81, "CCSD(T)": 8.98}], "agreement": {"margin": 0.05, "all methods": {"on_each_member's_sign": {"agree": 6, "disagree": 0}, "on_each_pair's_order": {"agree": 15, "disagree": 0}}, "PBE0-D3(BJ) against ωB97M-V": {"on_each_member's_sign": {"agree": 6, "disagree": 0}, "on_each_pair's_order": {"agree": 15, "disagree": 0}, "mean_difference": -0.137, "mean_absolute_difference_as_percent_of_the_mean_size": 1.6, "mean_absolute_difference_in_changes_between_members_as_percent_of_their_mean_size": 3.7}, "r²SCAN-D4 against ωB97M-V": {"on_each_member's_sign": {"agree": 6, "disagree": 0}, "on_each_pair's_order": {"agree": 15, "disagree": 0}, "mean_difference": -0.243, "mean_absolute_difference_as_percent_of_the_mean_size": 2.8, "mean_absolute_difference_in_changes_between_members_as_percent_of_their_mean_size": 3.4}, "B2GP-PLYP-D3(BJ) against ωB97M-V": {"on_each_member's_sign": {"agree": 6, "disagree": 0}, "on_each_pair's_order": {"agree": 15, "disagree": 0}, "mean_difference": -0.025, "mean_absolute_difference_as_percent_of_the_mean_size": 0.4, "mean_absolute_difference_in_changes_between_members_as_percent_of_their_mean_size": 4.6}, "CCSD(T) against ωB97M-V": {"on_each_member's_sign": {"agree": 3, "disagree": 0}, "on_each_pair's_order": {"agree": 3, "disagree": 0}, "mean_difference": 0.137, "mean_absolute_difference_as_percent_of_the_mean_size": 1.5, "mean_absolute_difference_in_changes_between_members_as_percent_of_their_mean_size": 8.6}}}, {"quantity": "the threshold at 0 K of dissociative attachment, with the electron on what remains, in eV", "methods_and_checks": ["A threshold is the least energy that an electron has to bring for the parts at rest, with no barrier or resonance calculated, and a negative one means that the step gives out energy. Single points in PySCF, in a triple-zeta basis with diffuse functions (quadruple zeta for CCSD(T)), on ωB97X-D3(BJ) structures, with a shared spin–orbit shift and, unless the value is vertical, zero-point energy. A member may never have been made. Each ion has the lowest form that any start reached. Other isomers weren't searched for, and may lie lower. Thresholds of attachment aren't checked against measurements."], "members": [{"member": "e⁻ + TiEt4 → TiEt3⁻ (rearranged) + C2H5", "note": "TiEt3⁻ has 1 stretched or broken Ti–H bond (3.38 Å). So this value isn't comparable with an intact ion's. The methods disagree on the spin of TiEt3⁻: the singlet is lower in r²SCAN-D4, by up to 0.02 eV. The relaxed TiEt3⁻ is taken as the triplet in every method.", "ωB97M-V": 2.03, "PBE0-D3(BJ)": 2.06, "r²SCAN-D4": 2.21, "B2GP-PLYP-D3(BJ)": 2.33}, {"member": "e⁻ + ZrEt4 → ZrEt3⁻ + C2H5", "ωB97M-V": 2.53, "PBE0-D3(BJ)": 2.46, "r²SCAN-D4": 2.35, "B2GP-PLYP-D3(BJ)": 2.45}, {"member": "e⁻ + VEt4 → VEt3⁻ (rearranged) + C2H5", "note": "VEt3⁻ has 2 stretched or broken V–H bonds (3.26, 3.27 Å). So this value isn't comparable with an intact ion's.", "ωB97M-V": 1.04, "PBE0-D3(BJ)": 1.11, "r²SCAN-D4": 1.29, "B2GP-PLYP-D3(BJ)": 1.39}, {"member": "e⁻ + SiEt4 → SiEt3⁻ + C2H5", "ωB97M-V": 2.78, "PBE0-D3(BJ)": 2.73, "r²SCAN-D4": 2.56, "B2GP-PLYP-D3(BJ)": 2.78, "CCSD(T)": 2.73}, {"member": "e⁻ + GeEt4 → GeEt3⁻ + C2H5", "ωB97M-V": 1.95, "PBE0-D3(BJ)": 1.95, "r²SCAN-D4": 1.72, "B2GP-PLYP-D3(BJ)": 2.0, "CCSD(T)": 1.99}, {"member": "e⁻ + SnEt4 → SnEt3⁻ + C2H5", "ωB97M-V": 1.15, "PBE0-D3(BJ)": 1.13, "r²SCAN-D4": 0.87, "B2GP-PLYP-D3(BJ)": 1.13, "CCSD(T)": 1.14}], "agreement": {"margin": 0.05, "all methods": {"on_each_member's_sign": {"agree": 6, "disagree": 0}, "on_each_pair's_order": {"agree": 14, "disagree": 1}}, "PBE0-D3(BJ) against ωB97M-V": {"on_each_member's_sign": {"agree": 6, "disagree": 0}, "on_each_pair's_order": {"agree": 14, "disagree": 0, "too_close_to_tell": 1}, "mean_difference": -0.00667, "mean_absolute_difference_as_percent_of_the_mean_size": 2.1, "mean_absolute_difference_in_changes_between_members_as_percent_of_their_mean_size": 7.4}, "r²SCAN-D4 against ωB97M-V": {"on_each_member's_sign": {"agree": 6, "disagree": 0}, "on_each_pair's_order": {"agree": 14, "disagree": 1}, "mean_difference": -0.08, "mean_absolute_difference_as_percent_of_the_mean_size": 11.7, "mean_absolute_difference_in_changes_between_members_as_percent_of_their_mean_size": 30.3}, "B2GP-PLYP-D3(BJ) against ωB97M-V": {"on_each_member's_sign": {"agree": 6, "disagree": 0}, "on_each_pair's_order": {"agree": 14, "disagree": 1}, "mean_difference": 0.1, "mean_absolute_difference_as_percent_of_the_mean_size": 7.0, "mean_absolute_difference_in_changes_between_members_as_percent_of_their_mean_size": 24.5}, "CCSD(T) against ωB97M-V": {"on_each_member's_sign": {"agree": 3, "disagree": 0}, "on_each_pair's_order": {"agree": 3, "disagree": 0}, "mean_difference": -0.00667, "mean_absolute_difference_as_percent_of_the_mean_size": 1.7, "mean_absolute_difference_in_changes_between_members_as_percent_of_their_mean_size": 5.5}}}]}